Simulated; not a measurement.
{"formula": "Sr4PdO6", "space_group": "R-3c", "property": "dielectric response", "method": {"name": "r²SCAN perturbation theory, at 0 K", "program": "dft", "known_error": "In our tests against measurements, in r²SCAN, electronic permittivities under 5, in transition metals' compounds, were typically 10% off (4 crystals), and static ones under 20 were 4% off (85, mostly measured at room temperature)."}, "notes": ["The indices and the reflectance, at normal incidence, hold well below the gap and above the vibrations, and the polarisability is by Clausius and Mossotti's relation. A single permittivity is a mean over directions, and the single index and the reflectance follow from the mean electronic permittivity. The principal indices are listed lowest first, and the birefringence is their spread.", "Tensors have x along a and y in the plane of a and b, and a Born tensor is that of the atom at its site's listed position, with a row for each direction of the field. An element's sites are numbered in the structure's order.", "The listed frequencies are harmonic, at Γ and transverse, with each degenerate set given once. Stability away from Γ wasn't calculated.", "The remaining notes are on the crystal's structure and ground state.", "In our tests on compounds of Rh, Ir, Pd, Pt or Au with oxygen or a halogen, the gap in r²SCAN was typically 30 to 50% narrower than HSE06's, which may itself be too wide."], "values": {"static_permittivity": 14.6, "electronic_permittivity": 4.55, "ionic_permittivity": 10.0, "refractive_index": 2.13, "principal_refractive_indices": [2.118, 2.118, 2.166], "birefringence": 0.048, "reflectance_below_the_gap": 0.131, "electronic_polarisability_Å3_per_formula_unit": 21.0, "static_permittivity_tensor": [[14.8, 0, 0], [0, 14.8, 0], [0, 0, 14.1]], "electronic_permittivity_tensor": [[4.48, 0, 0], [0, 4.48, 0], [0, 0, 4.69]], "born_charges_e": [{"site": "Sr1", "mean": 2.42, "tensor": [[1.63, 0, 0], [0, 1.63, 0], [0, 0, 4.0]]}, {"site": "Sr2", "mean": 2.61, "tensor": [[2.49, 0, 0], [0, 3.0, 0.59], [0, 0.45, 2.34]]}, {"site": "Pd", "mean": 2.22, "tensor": [[2.11, -0.05, 0], [0.05, 2.11, 0], [0, 0, 2.43]]}, {"site": "O", "mean": -2.08, "tensor": [[-1.67, 0.43, -0.32], [0.3, -2.32, 0.67], [-0.28, 0.61, -2.24]]}], "infrared_active_frequencies_cm-1": [109, 129, 134, 135, 156, 169, 186, 234, 273, 321, 338, 371, 396, 402, 431, 449, 503], "permittivity_that_each_adds": [0.93, 0.12, 0.86, 1.08, 0.77, 0.61, 2.14, 1.2, 0.0, 0.12, 0.08, 0.0, 0.32, 0.0, 0.64, 0.97, 0.2], "other_optical_frequencies_cm-1": [81, 105, 113, 115, 154, 159, 161, 183, 195, 198, 224, 225, 262, 293, 310, 356, 386, 387, 445, 470, 482, 484, 502, 518, 533], "highest_polar_longitudinal_frequency_cm-1": 566}, "structure": {"cell": {"a": 9.724, "c": 11.901}, "sites": [["Sr", "6a", 0, 0, 0.25], ["Sr", "18e", 0.3696, 0, 0.25], ["Pd", "6b", 0, 0, 0], ["O", "36f", 0.0271, 0.1848, 0.4004]], "relaxed_in": "r²SCAN", "starting_structure": "a calculated one from the Materials Project"}, "ground_state": {"method": "r²SCAN", "program": "dft", "energy_above_hull_meV_per_atom": 0, "magnetic_order": "none"}, "notes_on_the_results": {"notes": ["Of the 10.0 that the ions add to the mean permittivity, 2.14 comes from the vibration at 186 cm⁻¹ (kinetic energy 70% Sr, 15% O and 14% Pd), 1.20 from that at 234 cm⁻¹ (58% Sr, 21% O and 20% Pd) and 1.08 from that at 135 cm⁻¹ (69% Sr, 21% Pd and 10% O). The lowest vibration that adds 0.1 or more is at 109 cm⁻¹ (93% Sr), and adds 0.93. The polar vibrations' mean frequency, weighted by what each adds and taken over inverse squares, is 171 cm⁻¹.", "The lowest optical vibration's kinetic energy is 87% Sr and 13% O, and the highest one's 100% O.", "The structure's symmetry forbids piezoelectricity."]}, "run_times": {"this_property": ["r²SCAN DFPT Γ-point phonons, permittivity and Born charges with their ground state (22 atoms, 54 k-points, 54-point k-mesh for the density and further k-points of its own for the field's response): 60 s on 16 vCPUs (AMD EPYC)."]}}